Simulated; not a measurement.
{"formula": "Zr2RhGe2", "space_group": "P4/mbm", "property": "relaxed structure and formation energy", "method": {"name": "r²SCAN", "program": "dft", "known_error": "On alloys and other crystals with few anions or none in our tests, it missed measured formation enthalpies by 0.05 eV per atom and volumes by 1.5% on average. Its competing phases and elements may have used any of our builds. Put on one zero, their energies agreed within 0.13 meV per atom in nine of ten, but about one magnetic run in fifty ended in another state."}, "notes": ["A learned potential took the relaxation's first steps, and DFT finished it. No distortion of lower symmetry was looked for, except any that an order of spins or orbitals brings, so the crystal may be unstable against one.", "The hull is built from a list of measured and predicted phases of these elements, in the same method. Most of those were relaxed by a learned potential and then loosely by DFT, which in a few left the potential's cell as it was.", "In our tests the cohesive energies of 22 transition metals missed by 0.4 eV per atom on average, and a compound carries its elements' errors in proportion.", "The states at the Fermi level are averaged over about 0.1 eV.", "The formation energy is relative to ω-Zr (lower in r²SCAN than its usual form), fcc Rh and diamond Ge.", "Our list of phases has no other structure of this formula, so none was compared."], "structure": {"cell": {"a": 6.453, "c": 4.21}, "sites": [["Zr", "4g", 0.1684, 0.6684, 0], ["Rh", "2b", 0, 0, 0.5], ["Ge", "4h", 0.3612, 0.8612, 0.5]], "relaxed_in": "r²SCAN", "before_relaxation": {"source": "a calculated one from the Alexandria database", "space_group": "P4/mbm", "cell": {"a": 6.503, "c": 4.218}, "sites": [["Zr", "4g", 0.1679, 0.6679, 0], ["Rh", "2b", 0, 0, 0.5], ["Ge", "4h", 0.3609, 0.8609, 0.5]]}}, "values": {"formation_energy_eV_per_atom": -0.905, "energy_above_hull_meV_per_atom": 47, "cohesive_energy_eV_per_atom": 5.82, "band_gap_eV": 0.0, "states_at_fermi_level_per_eV_per_atom": 0.5, "unenhanced_sommerfeld_coefficient_mJ_per_K2_per_mol_of_atoms": 1.19, "density_g_per_cm3": 8.16, "volume_Å3_per_atom": 17.54, "magnetic_order": "none", "dimensions_of_bonding": 3, "is_polar": false, "nearest_neighbours_Å": {"Rh–Ge": 2.5, "Zr–Ge": 2.74}, "neighbours": {"Zr": "6 Ge (2 at 2.74 and 4 at 2.90 Å), 5 Zr (1 at 3.07 and 4 at 3.39 Å) and 4 Rh at 3.19 Å", "Rh": "4 Ge at 2.50 Å and 8 Zr at 3.19 Å [cuboctahedron]", "Ge": "2 Rh at 2.50 Å, 1 Ge at 2.53 Å and 6 Zr (2 at 2.74 and 4 at 2.90 Å)"}, "lowest_mixture_of_other_formulas": [{"formula": "ZrRhGe", "space_group": "Pnma", "share_of_atoms": 0.6, "formation_energy_eV_per_atom": -1.005, "structure_is_from": "the Materials Project"}, {"formula": "ZrGe", "space_group": "Pnma", "share_of_atoms": 0.4, "formation_energy_eV_per_atom": -0.875, "structure_is_from": "the Materials Project"}], "energy_above_that_mixture_meV_per_atom": 47}, "notes_on_the_results": {"notes": ["No lower state came from starting with parallel or opposed spins."]}, "run_times": {"relaxation_and_ground_state": ["The learned potential PET-MAD, first guess at the structure, which DFT may not use (10 atoms): 14 s on 4 vCPUs (AMD EPYC).", "r²SCAN single point, 10 runs: from 7 s (10 atoms, 180 k-points, light settings) to 39 s (20 atoms, 96 k-points, spin-polarised, light settings) on 4 vCPUs, summing to 2.8 min.", "r²SCAN single point, 2 runs (20 atoms, spin-polarised, light settings): 12 s (90 k-points) and 21 s (96 k-points) on 16 vCPUs.", "r²SCAN relaxation (10 atoms, 192 k-points, 5 steps): 18 s on 4 vCPUs (AMD EPYC).", "r²SCAN single point with band energies (10 atoms, 250 k-points, bands at 138 k-points): 8 s on 16 vCPUs (Intel Xeon).", "Together these used 24 vCPU-minutes."]}}